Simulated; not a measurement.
{"step": "Ta(NH2)F* → Ta(HF)(NH)*", "face": "ε-TaN(10-11)", "about": "Part of a network of reactions for the thermal atomic layer deposition of TaN on itself. The slab was cut from the crystal at rev-vdW-DF2's lattice (a = 5.210, c = 2.913 Å), and is 9.2 Å thick, with its lowest 58% of atoms held and N outermost. In rev-vdW-DF2 it had the lowest surface energy of 12 endings with the film's own formula, of 4 low-index faces that aren't polar, each in its smallest cell. In rev-vdW-DF2's tests of this slab with Cl, CO and an adatom, a finer k-mesh than the energies' moved an energy of adsorption by up to 0.02 eV (0.7%), a wider cell (where the site was the same) by 0.006 eV (0.3%), and more held layers by 0.03 eV (1.1%), where the percentages are of those energies' mean size. Vibrations are taken on a rigid slab, so by the reduced mass the stretch of a bond to one of its N, other than H's, can be a quarter or more too low. The film is taken to be this form of the crystal, though it may grow in another, or be amorphous.", "method": "Plane-wave PAW DFT in our DFT code. rev-vdW-DF2 made the structures and vibrations, from starts that learned potentials proposed, and r²SCAN+rVV10, optB88-vdW and RPBE are single points on those structures. optB88-vdW is close kin to rev-vdW-DF2, so their agreement shows little, and RPBE has no dispersion, so it binds large fragments too weakly. A star marks what is adsorbed. Each fragment is alone in its cell on a clean face, where a film that grows is crowded and rough. Energies are electronic, with no zero-point energy unless they say so. The slab is Ta48N48, with its lowest 56 atoms held, in a cell of 1.12 nm² by 25 Å, with a dipole correction. Its k-mesh is 2×2 shifted for structures and 3×3 shifted for energies, which are extrapolated from a Gaussian smearing of 0.2 eV. Each energy had a search for lower electronic states. rev-vdW-DF2's also tested for a magnet, and the other methods have spin only where it found one. Wavenumbers are with the slab held still, so by the reduced mass the stretch of a bond to one of its atoms is too low, by up to about half where that atom is much the lighter. Reactants and products are each at their lowest found, and apart, from runs that aren't among those timed here. Atoms count as bonded within 1.22 times the sum of their covalent radii plus 0.1 Å, and hollows of different stacking aren't told apart.", "search": "The learned potential PET-MAD began 18 scans and 40 guesses with the bonds half made, and refined the lowest, which it also tried at 24 other places. Another learned potential climbed from 32 copies of the lowest tops. DFT tried 1 of the lowest paths, and a lower one may exist. Moves between sites and conformers are taken to be faster than the step. One calculator jumped between all these structures, which is the likely cause of any warning on its trajectory's energy.", "known_errors": ["Against 15 barriers of small molecules on Ru, Rh, Ir and NiAl, derived from measurements (three are those of functionals that match molecular beams, one of them RPBE), the mean absolute error was 0.41 eV (46% of the mean size) in rev-vdW-DF2, 0.50 (55%) in r²SCAN+rVV10, 0.35 (39%) in optB88-vdW and 0.16 (18%) in RPBE. On average rev-vdW-DF2 put the 7 from the gas 0.56 eV (77%) too low, the 5 splittings on the surface 0.29 eV (31%) too low and the 3 recombinations 0.28 eV (22%) too high. In rev-vdW-DF2, 29 differences between them of over 0.2 eV (0.87 on average) were 58% off, and 86% had the right sign. So rev-vdW-DF2 missed our pass mark (0.2 eV and 25%, with differences under 50% off and 85% right in sign). RPBE met it. Trends between faces are barely tested. No measured case had a halogen, a precursor or a large ligand, or was on Mo or a silicide.", "In all 26 whole reactions that were checked against tabulated enthalpies (of metal halides, carbonyls and RuO₄), all four methods put the way from the gaseous precursor to the film too far uphill, by a mean 1.6 to 1.9 eV a molecule (47% to 57% of the mean size). Their spread doesn't show this error, and how it's shared among the steps is unknown.", "A random 162 steps were searched again on PET-MAD alone, about three times as hard and from another seed. In rev-vdW-DF2 its top was over 0.1 eV lower (about 14% of a typical barrier) in 24, and that much higher in 11. Only 10 of the lower ones were converged saddles that lead to the products, and those were at most 0.5 eV lower.", "As a test of the program alone, VASP made r²SCAN+rVV10 single points on the same structures for 1099 steps of smaller fragments without spin. Its barriers differed from our DFT code's by a mean 0.004 eV (0.6% of their mean size), and by at most 0.03."], "outcome": "The top is a saddle that was converged on DFT's forces, with a negative curvature along its mode. DFT relaxations from its two sides gave the structures before and after it. Those could stop at 0.05 eV/Å, so either may be a shelf and no true minimum.", "top_above_the_reactants_eV": {"rev-vdW-DF2": 2.51, "r²SCAN+rVV10": 2.63, "optB88-vdW": 2.55, "RPBE": 2.57, "range": "0.12 eV, 5% of their mean size (0.12 eV without RPBE)"}, "reaction_energy_eV": {"rev-vdW-DF2": 2.13, "r²SCAN+rVV10": 2.25, "optB88-vdW": 2.11, "RPBE": 2.2, "range": "0.14 eV, 6% of their mean size (0.14 eV without RPBE)", "signs": "agree"}, "rates": {"about": "By transition-state theory, at kT/h over the highest in free energy of the top and the two sides, with no tunnelling, diffusion or count of equivalent paths. Where two fragments meet, a constant is per site, and is to be multiplied by both coverages. The adsorbate's atoms vibrate harmonically on a rigid slab, with imaginary modes and those under 50 cm⁻¹ raised to that, which understates the entropy of what is loosely bound.", "°C": [200, 300, 400], "forward": {"rev-vdW-DF2_zero_point_change_to_the_top_eV": -0.12, "rev-vdW-DF2_prefactor_over_the_top_at_300_°C_per_s": "4.1e+13", "log10_rate_constant_per_s": {"rev-vdW-DF2": [-12.0, -7.4, -4.2], "r²SCAN+rVV10": [-13.2, -8.4, -5.1], "optB88-vdW": [-12.4, -7.8, -4.5], "RPBE": [-12.6, -7.9, -4.6], "range": [1.2, 1.0, 0.9], "range_without_RPBE": [1.2, 1.0, 0.9]}}, "backward": {"rev-vdW-DF2_zero_point_change_to_the_top_eV": -0.03, "rev-vdW-DF2_prefactor_over_the_top_at_300_°C_per_s": "3.2e+13", "log10_rate_constant_per_s": {"rev-vdW-DF2": [9.7, 10.4, 11.0], "r²SCAN+rVV10": [9.7, 10.5, 11.0], "optB88-vdW": [9.0, 9.9, 10.5], "RPBE": [9.7, 10.5, 11.0], "range": [0.7, 0.6, 0.5], "range_without_RPBE": [0.7, 0.6, 0.5]}}}, "in_rev-vdW-DF2": {"apart": {"Ta(NH2)F*": "Ta to 2 N and 4 Ta; N to 1 Ta", "Ta(HF)(NH)*": "Ta to 1 N and 4 Ta; N to 2 Ta"}, "along_the_path": {"before": {"eV_against_the_top_on_the_structures_mesh": -2.51, "parting_N3–H5_Å": 1.02, "forming_F2–H5_Å": 3.15, "bonded": "Ta to 2 N and 4 Ta; N to 1 Ta"}, "top": {"eV_against_the_top_on_the_structures_mesh": 0.0, "parting_N3–H5_Å": 2.64, "forming_F2–H5_Å": 0.96, "bonded": "Ta to 2 N and 4 Ta; N to 1 Ta"}, "after": {"eV_against_the_top_on_the_structures_mesh": -0.02, "parting_N3–H5_Å": 2.93, "forming_F2–H5_Å": 0.98, "bonded": "Ta to 2 N and 4 Ta; N to 1 Ta"}}, "at_the_top": {"bonds_to_the_slab_Å": {"Ta1–N(s)": [2.04, 2.05], "Ta1–Ta(s)": [2.82, 2.9, 2.98, 3.45], "N3–Ta(s)": [2.15]}, "own_bonds_Å": {"Ta1–F2": 2.36, "Ta1–N3": 1.93, "N3–H4": 1.02, "F2–H5": 0.96}, "bader_charge_e": 0.46, "bader_charges_e": {"Ta1": 1.53, "F2": -0.74, "N3": -1.41, "H4": 0.39, "H5": 0.69}, "work_function_eV": {"clean": 4.28, "with_it": 3.85}, "d_band_centre_of_the_bonded_atoms_when_clean_eV": 0.95, "largest_move_of_a_slab_atom_Å": 0.15, "wavenumbers_cm-1": "228i 47 76 105 138 171 174 215 364 485 544 606 710 3461 3463", "structure_Å": "Ta1 0.00 0.00 0.99; F2 0.17 -1.52 2.79; N3 1.74 0.59 1.57; H4 2.54 0.78 2.18; H5 1.02 -1.79 2.45; Ta(s) -1.78 0.33 -1.27; Ta(s) 0.18 2.91 -0.86; Ta(s) 0.22 -2.33 -0.86; N(s) 0.30 0.86 -0.85; Ta(s) 2.42 0.27 -0.44; N(s) -1.34 -1.28 0.13"}}, "run_times": ["a search for a fragment's poses with the learned potential PET-MAD (101 atoms): 703 s on 16 vCPUs (Intel Xeon).", "a search for a step's saddles with the learned potential PET-MAD (101 atoms): 750 s on 16 vCPUs (AMD EPYC).", "rev-vdW-DF2 search for a saddle and its ends in our DFT code, with the learned potential PET-MAD choosing the steps (101 atoms): 1,445 s on 16 vCPUs (Intel Xeon).", "rev-vdW-DF2 relaxation of a slab in our DFT code (96 atoms): 72 s on 16 vCPUs (AMD EPYC).", "rev-vdW-DF2 single point on a slab in our DFT code, with a search for lower electronic states, 3 runs (96 to 101 atoms): 51 to 3,384 s each on 16 vCPUs (Intel Xeon).", "r²SCAN+rVV10 single point on a slab in our DFT code, with a search for lower electronic states, 2 runs (96 to 101 atoms): 289 to 514 s each on 16 vCPUs (AMD EPYC, Intel Xeon).", "optB88-vdW single point on a slab in our DFT code, with a search for lower electronic states, 2 runs (96 to 101 atoms): 78 to 224 s each on 16 vCPUs (AMD EPYC, Intel Xeon).", "RPBE single point on a slab in our DFT code, with a search for lower electronic states, 2 runs (96 to 101 atoms): 153 to 202 s each on 16 vCPUs (Intel Xeon).", "searches for saddles and their ends with a learned potential, and not DFT (101 atoms): 53 s on one shared H100.", "rev-vdW-DF2 force constants of an adsorbate by finite differences in our DFT code (101 atoms): 2,536 s on 16 vCPUs (Intel Xeon)."]}